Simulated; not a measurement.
{"formula": "BaGaAlO4", "space_group": "C2", "property": "orbital make-up of the electronic states", "method": {"name": "r²SCAN, with Löwdin's projections of the states", "program": "our DFT code", "known_error": "In our tests on 61 crystals, our DFT code and VASP agreed within 0.05 eV on a centre and 1 point on a share nine times in ten, but another choice of orbitals often changes a share by 10 to 60% of itself, and typically moves a centre by 0.1 eV, or by 0.3 for an early metal's d and 0.7 for a metal's p."}, "notes": ["Our DFT code projects the states on free atoms' orbitals, made orthogonal by Löwdin's method, and our own script averages over energy, so counts and shares are approximate.", "A shell's centre is the mean energy of the middle 80% of its filled states, over all its element's atoms, and its marks are the means around their 10% and 90% points. Its count includes its share of the bonds, so a formally empty shell has one too.", "What a shell has below the lowest energy that is counted, as in the 2s bands of N, O and F, is left out, so its count can be short.", "Energies are from the valence-band top, and states are counted down to −12 eV, or −17 for Ba 5p and Ga 4s. A shell may have gaps between its marks, so its centre is a mean and needn't be a level. Weight in a distant band can pull a mark far out, and the centre too.", "The shares of the highest filled and the lowest empty state are means over any states that are degenerate with them. Those within 0.3 eV can differ, since a flatter band nearby can outweigh that state.", "The empty d shell of Ba is projected on for the shares, and not for the counts.", "The d shell of Ba is wide enough to take in part of the neighbours' states, so its weight in the filled states can be too high.", "These states are calculated without spin–orbit coupling, which would split Ba 5p.", "The remaining notes are on the crystal's structure and ground state.", "The gap in r²SCAN is typically 20 to 30% too narrow, by our tests."], "caution": "Some of these results are doubtful; see the notes after them.", "structure": {"cell": {"a": 9.173, "b": 5.259, "c": 8.917, "beta": 91.87}, "sites": [["Ba", "4c", 0.008, 0, 0.24], ["Ga", "4c", 0.1656, 0.47, 0.5551], ["Al", "4c", 0.1669, 0.522, 0.9451], ["O", "2a", 0, 0.6476, 0], ["O", "2b", 0, 0.2884, 0.5], ["O", "4c", 0.1657, 0.5815, 0.7507], ["O", "4c", 0.1797, 0.7475, 0.435], ["O", "4c", 0.1829, 0.194, 0.9803]], "relaxed_in": "r²SCAN", "starting_structure": "a calculated one from the Alexandria database"}, "values": {"filled_shells": {"Ba 5p": {"electrons_per_atom": 5.9, "centre_eV": -10.28, "lower_mark_eV": -10.4, "upper_mark_eV": -9.5}, "Ga 4s": {"electrons_per_atom": 0.5, "centre_eV": -5.08, "lower_mark_eV": -6.3, "upper_mark_eV": -3.3}, "Ga 4p": {"electrons_per_atom": 0.8, "centre_eV": -2.85, "lower_mark_eV": -7.4, "upper_mark_eV": -1.3}, "Al 3p": {"electrons_per_atom": 0.7, "centre_eV": -2.81, "lower_mark_eV": -5.6, "upper_mark_eV": -1.3}, "O 2p": {"electrons_per_atom": 5.2, "centre_eV": -1.67, "lower_mark_eV": -4.3, "upper_mark_eV": -0.3}}, "shares_within_0.3_eV_of_the_valence_band_top_percent": {"O 2p": 95, "Ba 5d": 2, "the rest": 3}, "shares_within_0.3_eV_of_the_conduction_band_bottom_percent": {"Ga 4s": 13, "O 2p": 9, "Ga 4p": 2, "Ba 5d": 2, "the rest": 74}, "shares_of_the_highest_filled_state_percent": {"O 2p": 96, "Ba 5d": 1, "the rest": 3}, "shares_of_the_lowest_empty_state_percent": {"Ga 4s": 13, "O 2p": 6, "Ba 5d": 1, "Ga 4p": 1, "the rest": 78}}, "ground_state": {"method": "r²SCAN", "program": "our DFT code", "energy_above_hull_meV_per_atom": 14, "magnetic_order": "none"}, "notes_on_the_results": {"notes": ["The highest energy at which Ba 5p holds most of the states is −10.07 eV, and the next band begins 4.15 eV above that.", "The rest of the states lies in shells that aren't named, such as most elements' outer s, or in no orbital, as between the atoms. At the conduction-band bottom it is so large that the named shells are a poor description. Most metals' empty p shells aren't projected on, so their neighbours' counts and shares take in part of that weight."]}, "run_times": {"this_property": ["Our DFT code, r²SCAN single point with density of states, 2 runs (14 atoms, 108 k-points, 1,008-point k-mesh for the density of states): 44 to 52 s each on 16 vCPUs (AMD EPYC).", "Of these, the runs added for the analysis of the shells (methods run: r²SCAN) used 14 vCPU-minutes.", "Of these, the runs added for the analysis of the band edges (methods run: r²SCAN) used 12 vCPU-minutes.", "A calculation may also rest on runs that weren't added for it."]}}